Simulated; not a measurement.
{"formula": "TlOsOBr4", "space_group": "C2/m", "property": "electric field gradients and quadrupole couplings", "method": {"name": "r²SCAN+rVV10", "program": "dft", "known_error": "These runs use's own PAW data, which differ from the ground state's."}, "notes": ["The gradients are for atoms at rest. Vzz is the tensor's principal value of largest size. A coupling is the size of eQVzz/h, for the isotope's tabulated quadrupole moment Q (Stone, IAEA, INDC(NDS)-0833, 2021). A site's number counts its element's sites in the structure's order.", "Spin–orbit coupling is left out, which can move the gradients at and beside Tl and Os. In our tests it moved some heavy elements' by next to nothing, and Bi's in Bi₂Se₃ by over half.", "We haven't compared a gradient at Tl and Os with measurement, so the known error doesn't cover it."], "values": {"sites": {"Tl": {"Vzz_1e21_V_per_m2": 5.05, "asymmetry": 0.17}, "Os": {"Vzz_1e21_V_per_m2": -16.7, "asymmetry": 0.22, "Vzz_axis": "along b (towards a neighbouring O)", "isotope": "189Os", "quadrupole_coupling_size_MHz": 348, "highest_NQR_line_MHz": 175}, "O": {"Vzz_1e21_V_per_m2": 2.01, "asymmetry": 0.37, "isotope": "17O", "quadrupole_coupling_size_MHz": 1.24, "highest_NQR_line_MHz": 0.363}, "Br1": {"Vzz_1e21_V_per_m2": 37.5, "asymmetry": 0.34, "isotope": "79Br", "quadrupole_coupling_size_MHz": 280, "highest_NQR_line_MHz": 143}, "Br2": {"Vzz_1e21_V_per_m2": 35.1, "asymmetry": 0.41, "isotope": "79Br", "quadrupole_coupling_size_MHz": 262, "highest_NQR_line_MHz": 134}}}, "structure": {"cell": {"a": 12.767, "b": 3.702, "c": 7.589, "beta": 108.07}, "sites": [["Tl", "2a", 0, 0, 0], ["Os", "2d", 0, 0.5, 0.5], ["O", "2c", 0, 0, 0.5], ["Br", "4i", 0.353, 0, 0.1899], ["Br", "4i", 0.3591, 0, 0.6661]], "relaxed_in": "r²SCAN+rVV10", "starting_structure": "a calculated one, made by putting other elements into a structure from the Materials Project or the Crystallography Open Database and relaxing it with the learned potential PET-OMat"}, "ground_state": {"method": "r²SCAN+rVV10", "program": "dft", "energy_above_hull_meV_per_atom": 0, "magnetic_order": "none"}, "notes_on_the_results": {"notes": ["By Löwdin's projections in the DFT code, Os's d orbitals hold 6.30 electrons, and dxy + dx²−y² − (dxz + dyz)/2 − dz² is +0.71, with z along the axis of Vzz. These counts move charge from anions to cations, so they compare only between sites with like neighbours, and to about 0.03 electron. A positive imbalance makes Vzz more positive, but uneven p orbitals, which aren't counted, often outweigh it.", "At Tl, O, Br1 and Br2, a coarser mesh of k-points may change the gradient by up to a quarter, or by 0.04 × 10²¹ V/m² where it is small."]}, "run_times": {"this_property": ["r²SCAN+rVV10 single point with electric field gradients (7 atoms, 2,400 k-points): 84 s on 4 vCPUs (Intel Xeon).", "r²SCAN+rVV10 single point with electric field gradients on a coarser k-mesh as a check (7 atoms, 1,152 k-points): 75 s on 4 vCPUs (Intel Xeon).", "r²SCAN+rVV10 single point (7 atoms, 525 k-points): 9 s on 16 vCPUs (AMD EPYC).", "Together these used 13 vCPU-minutes."]}}